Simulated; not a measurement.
{"formula": "SrGe6N8", "space_group": "Imm2", "property": "electronic permittivity and Born charges", "method": {"name": "HSE06 perturbation theory, with the ions held, on the structure from r²SCAN", "program": "dft", "known_error": "In our tests of HSE06 on 19 crystals without moments, the electronic permittivity was typically 2% from the measured one, and at worst 35% too low."}, "notes": ["The indices and the reflectance, at normal incidence, hold well below the gap and above the vibrations, and the polarisability is by Clausius and Mossotti's relation. A single permittivity is a mean over directions, and the single index and the reflectance follow from the mean electronic permittivity. The principal indices are listed lowest first, and the birefringence is their spread.", "Tensors have x along a and y in the plane of a and b, and a Born tensor is that of the atom at its site's listed position, with a row for each direction of the field. An element's sites are numbered in the structure's order.", "The structure's stability wasn't tested in HSE06.", "The remaining notes are on the crystal's structure and ground state.", "The gap in r²SCAN is typically 20 to 30% too narrow, by our tests."], "values": {"electronic_permittivity": 4.77, "refractive_index": 2.18, "principal_refractive_indices": [2.159, 2.188, 2.204], "birefringence": 0.045, "reflectance_below_the_gap": 0.138, "electronic_polarisability_Å3_per_formula_unit": 27.1, "electronic_permittivity_tensor": [[4.66, 0, 0], [0, 4.86, 0], [0, 0, 4.79]], "born_charges_e": [{"site": "Sr", "mean": 2.73, "tensor": [[3.0, 0, 0], [0, 2.56, 0], [0, 0, 2.63]]}, {"site": "Ge1", "mean": 2.65, "tensor": [[2.93, 0, 0], [0, 2.38, -0.39], [0, -0.26, 2.64]]}, {"site": "Ge2", "mean": 3.24, "tensor": [[3.0, -0.42, 0.01], [-0.13, 3.43, 0.21], [-0.14, -0.08, 3.3]]}, {"site": "N1", "mean": -2.44, "tensor": [[-2.07, 0, 0.18], [0, -3.24, 0], [0.05, 0, -2.02]]}, {"site": "N2", "mean": -2.66, "tensor": [[-3.21, 0, 0], [0, -2.02, -0.34], [0, -0.29, -2.75]]}, {"site": "N3", "mean": -2.7, "tensor": [[-2.57, 0.93, -0.13], [0.85, -2.63, -0.35], [-0.27, -0.17, -2.89]]}]}, "structure": {"cell": {"a": 8.277, "b": 9.698, "c": 5.081}, "sites": [["Sr", "2a", 0, 0, 0], ["Ge", "4d", 0, 0.3754, 0.4875], ["Ge", "8e", 0.2054, 0.3406, -0.0003], ["N", "4c", 0.1989, 0, 0.5889], ["N", "4d", 0, 0.3088, 0.1457], ["N", "8e", 0.1871, 0.3096, 0.6407]], "relaxed_in": "r²SCAN", "starting_structure": "a guess, made by putting other elements into another crystal's structure, and relaxing or resizing it with learned potentials"}, "ground_state": {"method": "r²SCAN", "program": "dft", "energy_above_hull_meV_per_atom": 0, "magnetic_order": "none"}, "run_times": {"this_property": ["HSE06 single point (15 atoms, 16 k-points): 12 s on 16 vCPUs (AMD EPYC).", "HSE06 DFPT permittivity and Born charges with their ground state (15 atoms, 16 k-points, further k-points of its own for the field's response): 75 s on 16 vCPUs (Intel Xeon).", "Together these used 23 vCPU-minutes."]}}